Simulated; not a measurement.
{"formula": "Li3Mg2MoO6", "space_group": "C2/m", "property": "band gap", "method": {"name": "HSE06, without phonons or spin–orbit coupling", "program": "dft", "known_error": "In our one test on a magnet of a 4d or 5d metal HSE06's gap was about 2 eV wider than the measured one, and in 44 magnetic insulators of 3d metals it missed by 0.7 eV on average."}, "notes": ["Whether the gap is direct is judged in the zone of the magnetic cell, which is twice as large as the crystal's primitive cell and folds its bands.", "An atomic sphere holds only a third to three quarters of a 4d or 5d ion's spin.", "The remaining notes are on the crystal's structure and ground state.", "The gap in r²SCAN+U may be too narrow, but a U on Mo or W can also open a gap in a crystal that is really a metal.", "r²SCAN+U can choose the wrong magnetic order, or give one to a crystal that really has none.", "A U can give moments to a compound with one d electron that really has none, as it does the metal SrVO₃, and VO₂, whose ions really pair."], "caution": "Some of these results are doubtful; see the notes after them.", "structure": {"cell": {"a": 5.121, "b": 9.021, "c": 5.085, "beta": 108.82}, "sites": [["Li", "2a", 0, 0, 0], ["Li", "4g", 0, 0.3205, 0], ["Mg", "4h", 0, 0.1703, 0.5], ["Mo", "2d", 0, 0.5, 0.5], ["O", "4i", 0.2595, 0, 0.72], ["O", "8j", 0.2374, 0.3384, 0.7341]], "relaxed_in": "r²SCAN+U (U = 2.7 eV on Mo)", "starting_structure": "a calculated one from the Alexandria database"}, "values": {"band_gap_eV": 1.96, "gap_type": "indirect", "least_direct_gap_eV": 2.03, "sizes_of_the_largest_moments_within_atomic_spheres_μB": {"Mo": 0.52}}, "ground_state": {"method": "r²SCAN+U", "program": "dft", "energy_above_hull_meV_per_atom": 30, "band_gap_eV": 1.54, "magnetic_order": "antiferromagnetic"}, "notes_on_the_results": {"notes": ["HSE06 can hold up moments and open a false gap in a compound of a 4d or 5d metal that is really a metal, as many ruthenates and molybdates are."]}, "run_times": {"this_property": ["HSE06 single point with band energies, 2 runs (24 atoms, 32 k-points, bands at 3 k-points, spin-polarised): 57 to 81 s each on 16 vCPUs (Intel Xeon).", "PBEsol+U single point, 2 runs (24 atoms, 12 k-points, spin-polarised): 4 to 11 s each on 4 vCPUs.", "PBEsol+U search for the lowest filling of the orbitals (24 atoms, 12 k-points, spin-polarised, light settings): 20 s on 4 vCPUs (AMD EPYC).", "Together these used 39 vCPU-minutes."]}}